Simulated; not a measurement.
{"material": "amorphous SiO₂/largely crystalline HfO₂ with an oxide layer of 75% Zr and 25% Hg", "family": "dipole layers between amorphous silica and largely crystalline hafnia", "design": {"dopant": "Zr", "codopant": "Hg", "share": 25}, "added_cations_1e14_per_cm2": {"Hg": 1.81, "Zr": 5.44}, "method": "Learned potentials made this structure. NEP89 quenched the two films, and PET-MAD relaxed them, and then, with every mass set to 25 u, melted the middle of the stack at 5000 K, held it at 3200 K for 4.5 ps, cooled it to 1400 K in 9 ps and then to 100 K, and relaxed it. r²SCAN at 500 eV (PAW, Γ point, dipole correction) then relaxed it for up to 12 steps, towards 0.12 eV/Å. Atoms tagged 0 stayed where the potentials put them, and those tagged 2 moved as one body. The undoped stacks' and crystalline oxides' values were calculated beforehand in the DFT code, with the same PAW files. A threshold shift is the vacuum step of a blank, which is the same stack with a layer of HfO₂, less this stack's.", "check_against_measurements": "This method missed its check: for six elements, differences between mean shifts were 0.32 V off, where 0.25 was allowed and predicting no change gives 0.44. That supports a large change's direction, and not its size. The other quantities are unchecked. No measured shift was compared for Hg. No measured shift was compared for Zr.", "limits": "There is no silicon channel, gate metal or fixed charge, and the layer was put at the interface by hand. The potentials have no explicit long-range electrostatics. PET-MAD's energies favour large dipoles more than r²SCAN's do, so it probably exaggerates differences between layers. The slab's free faces can set its gap. The melt's height is fixed by an assumed volume for each oxide, which the added thickness mostly repeats.", "note": "This is one small glass. Its step scatters from glass to glass by 0.6 to 1.2 V, depending on the layer, so only the mean of many is a prediction. A state's shares are as the DFT code divides it among the atoms, and another division would give other shares.", "zero_of_the_shifts": "The blank only adds HfO₂ to HfO₂, which should shift nothing, yet its vacuum step lies 0.26 ± 0.05 V from that of the stack with no layer, for an unknown cause. So the zero of these shifts is unsure by about that much, and those from the blank were mostly more negative than the measured ones.", "threshold_shift_of_all_cells_V": {"mean": -0.465, "standard_error": 0.078, "cells": 104, "mean_from_the_stack_with_no_layer": -0.166}, "r2SCAN": {"vacuum_step_hafnia_less_silica_eV": -1.65, "slab_gap_eV": 2.902, "highest_filled_state_shares": {"O": 0.89, "Si": 0.0, "Hf": 0.03, "Zr": 0.01, "Hg": 0.07}, "lowest_empty_state_shares": {"O": 0.48, "Si": 0.02, "Hf": 0.03, "Zr": 0.02, "Hg": 0.45}, "threshold_shift_V": -0.01, "largest_force_left_eV_per_angstrom": 0.091, "dopants": {"Hg": {"effective_coordination_number": 2.39, "oxygen_bond_angstrom": 2.098, "share_of_its_oxygens_on_Si": 0.4, "share_of_its_oxygens_on_Hf": 0.4}, "Zr": {"effective_coordination_number": 4.67, "oxygen_bond_angstrom": 2.043, "share_of_its_oxygens_on_Si": 0.37, "share_of_its_oxygens_on_Hf": 0.59}}, "Si_O_Si_bridges": 42, "oxygens_on_one_Si": 12, "O_O_bonds": 0}, "structure_from_the_learned_potentials": {"cell_angstrom": [10.5, 10.5, 29.0], "elements": "O O O O O O Si O O O O Si O Si O O O O O O Si Si O O O Si O O Si Si O O Si O O O Si Si O O O Si O Si O Si O O O O O Si Si Si O O Si Si O Si O Si O Si O O O Si O O O Si O Hf Hf O O Hf O Hf Hf O O Hf O O Hf O O O O O Hf Hf Hf O O O O O O Hf O Hf O O O Hf O Hf O Hf Hf Hf O O Hf O O O O O O Hf O O O O O O O O Hf O O O Hf Hf O O Hf Hf O O O Zr O Zr O Hg Zr Zr Zr O O O O O O O Zr O O O O Hg", "tags": "0111001010010010101010111001010000101100101101000110011100100100110111011222112211222222211111112221222212221112211111212111122211211221212221111111111111111111111111", "positions_angstrom": [[5.513, 0.102, 5.472], [8.376, 0.65, 12.102], [7.78, 6.982, 12.116], [5.951, 7.064, 10.439], [1.048, 9.253, 6.236], [4.401, 6.578, 8.361], [4.336, 3.231, 9.563], [0.268, 1.223, 5.431], [8.378, 6.962, 17.869], [9.171, 1.807, 7.417], [7.974, 6.078, 5.303], [5.395, 4.158, 12.307], [6.774, 4.021, 6.282], [9.333, 6.546, 8.045], [8.904, 8.927, 10.828], [2.059, 8.61, 8.55], [7.149, 3.718, 14.981], [5.366, 3.629, 8.363], [9.179, 6.606, 9.648], [2.837, 3.448, 8.923], [5.054, 7.73, 9.298], [8.251, 4.642, 6.082], [4.622, 4.162, 10.866], [8.199, 5.991, 15.523], [6.82, 3.404, 12.181], [6.03, 10.327, 8.486], [4.247, 4.987, 6.318], [6.836, 0.046, 9.93], [10.263, 1.562, 8.57], [2.493, 8.853, 10.076], [8.074, 7.434, 7.49], [4.642, 2.486, 6.064], [9.298, 1.867, 5.797], [9.106, 3.44, 5.36], [9.489, 0.662, 9.683], [2.879, 0.58, 5.971], [4.929, 2.354, 14.741], [1.285, 6.222, 11.468], [4.71, 0.629, 7.946], [7.489, 8.835, 5.376], [3.73, 0.54, 12.47], [4.408, 0.924, 6.356], [10.297, 6.757, 11.911], [3.059, 1.133, 11.145], [7.22, 0.104, 7.433], [7.836, 4.501, 16.193], [5.75, 8.758, 8.249], [9.016, 5.047, 7.471], [2.831, 7.26, 6.415], [2.006, 2.458, 11.228], [2.154, 10.376, 10.542], [1.318, 0.357, 6.352], [1.547, 7.996, 7.142], [1.582, 3.495, 9.973], [5.551, 5.726, 12.714], [1.238, 5.045, 10.319], [7.268, 7.373, 6.057], [4.265, 6.544, 6.739], [8.698, 1.428, 15.303], [5.257, 3.793, 6.75], [1.049, 0.831, 7.889], [6.142, 7.1, 12.068], [5.643, 7.14, 6.096], [7.098, 10.354, 5.821], [4.266, 1.713, 10.193], [4.093, 8.733, 10.128], [0.276, 7.023, 7.425], [8.352, 10.451, 10.587], [5.542, 8.378, 12.857], [0.251, 2.916, 9.279], [8.124, 0.929, 5.159], [9.001, 7.316, 11.105], [2.048, 4.628, 20.28], [0.425, 1.884, 23.41], [0.426, 7.139, 23.408], [5.678, 3.037, 23.832], [6.989, 4.701, 17.617], [2.934, 2.405, 16.82], [9.179, 8.288, 23.833], [9.176, 9.724, 22.304], [0.528, 0.399, 19.579], [1.803, 0.696, 17.078], [2.171, 8.286, 23.834], [7.425, 7.14, 23.413], [7.425, 0.635, 21.824], [3.925, 0.634, 21.822], [2.176, 4.473, 22.312], [5.676, 8.288, 23.841], [9.176, 5.846, 23.782], [5.825, 2.044, 19.948], [4.311, 1.443, 17.97], [9.897, 0.42, 17.791], [0.529, 7.003, 19.966], [1.802, 9.326, 16.19], [7.677, 5.929, 19.544], [0.298, 8.025, 16.629], [7.429, 3.361, 22.017], [3.926, 5.886, 21.826], [0.429, 5.877, 21.829], [0.475, 8.812, 19.078], [0.427, 3.352, 22.019], [3.925, 7.137, 23.413], [5.673, 0.597, 23.778], [2.175, 9.722, 22.303], [9.026, 7.367, 20.135], [0.426, 8.601, 22.01], [2.178, 5.844, 23.783], [5.677, 4.477, 22.307], [5.797, 4.663, 20.062], [3.86, 1.164, 19.888], [1.917, 1.976, 19.811], [5.675, 9.725, 22.309], [9.179, 4.475, 22.31], [7.721, 1.081, 19.62], [3.302, 8.9, 17.426], [9.09, 4.622, 20.12], [10.481, 1.718, 16.315], [5.194, 6.983, 19.111], [2.174, 3.034, 23.84], [7.228, 1.937, 17.736], [3.926, 3.36, 22.022], [9.623, 2.068, 19.738], [0.388, 5.663, 18.486], [3.902, 5.502, 19.68], [7.312, 10.006, 18.393], [9.175, 0.594, 23.777], [3.927, 8.608, 22.024], [0.425, 0.627, 21.825], [0.564, 0.113, 15.013], [2.93, 8.968, 14.608], [7.425, 5.887, 21.829], [3.777, 4.039, 18.286], [5.676, 3.2, 18.233], [9.176, 3.036, 23.837], [5.674, 5.846, 23.781], [2.603, 7.154, 19.797], [7.426, 1.891, 23.406], [9.042, 8.889, 18.218], [7.425, 8.608, 22.022], [2.174, 0.592, 23.775], [3.925, 1.887, 23.408], [0.466, 3.621, 19.415], [2.454, 10.016, 20.135], [8.488, 9.312, 16.252], [0.774, 5.585, 15.2], [7.949, 2.534, 13.568], [9.329, 3.978, 16.57], [7.245, 0.297, 16.345], [1.966, 7.609, 10.967], [9.899, 0.005, 13.399], [3.961, 8.581, 19.2], [10.103, 6.147, 16.641], [4.489, 9.865, 13.942], [4.568, 3.35, 13.484], [1.024, 3.047, 17.623], [3.793, 1.229, 15.121], [9.764, 3.351, 13.392], [4.834, 3.21, 16.14], [5.166, 9.947, 20.101], [1.578, 2.772, 15.204], [0.985, 4.178, 13.922], [6.2, 1.347, 14.421], [1.96, 5.437, 12.689], [9.129, 10.086, 20.193], [5.864, 9.403, 15.519], [6.896, 7.602, 15.496]]}, "structure_after_r2SCAN": {"cell_angstrom": [10.5, 10.5, 29.0], "elements": "O O O O O O Si O O O O Si O Si O O O O O O Si Si O O O Si O O Si Si O O Si O O O Si Si O O O Si O Si O Si O O O O O Si Si Si O O Si Si O Si O Si O Si O O O Si O O O Si O Hf Hf O O Hf O Hf Hf O O Hf O O Hf O O O O O Hf Hf Hf O O O O O O Hf O Hf O O O Hf O Hf O Hf Hf Hf O O Hf O O O O O O Hf O O O O O O O O Hf O O O Hf Hf O O Hf Hf O O O Zr O Zr O Hg Zr Zr Zr O O O O O O O Zr O O O O Hg", "tags": "0111001010010010101010111001010000101100101101000110011100100100110111011222112211222222211111112221222212221112211111212111122211211221212221111111111111111111111111", "positions_angstrom": [[5.513, 0.102, 5.472], [8.392, 0.654, 12.045], [7.805, 6.975, 12.103], [5.992, 7.062, 10.395], [1.048, 9.253, 6.236], [4.401, 6.578, 8.361], [4.333, 3.275, 9.552], [0.268, 1.223, 5.431], [8.453, 7.077, 17.541], [9.171, 1.807, 7.417], [7.974, 6.078, 5.303], [5.401, 4.198, 12.199], [6.774, 4.021, 6.282], [9.333, 6.546, 8.045], [8.912, 8.918, 10.81], [2.059, 8.61, 8.55], [7.211, 3.791, 14.7], [5.366, 3.629, 8.363], [9.192, 6.6, 9.645], [2.837, 3.448, 8.923], [5.055, 7.732, 9.291], [8.251, 4.642, 6.082], [4.58, 4.276, 10.794], [8.342, 6.035, 15.236], [6.81, 3.435, 11.978], [6.03, 10.327, 8.486], [4.247, 4.987, 6.318], [6.831, 0.04, 9.926], [10.263, 1.562, 8.57], [2.501, 8.913, 10.055], [8.074, 7.434, 7.49], [4.642, 2.486, 6.064], [9.298, 1.867, 5.797], [9.106, 3.44, 5.36], [9.494, 0.639, 9.656], [2.879, 0.58, 5.971], [4.953, 2.352, 14.554], [1.311, 6.281, 11.404], [4.71, 0.629, 7.946], [7.489, 8.835, 5.376], [3.738, 0.576, 12.42], [4.408, 0.924, 6.356], [10.318, 6.747, 11.904], [3.069, 1.193, 11.121], [7.22, 0.104, 7.433], [7.945, 4.552, 15.887], [5.75, 8.758, 8.249], [9.016, 5.047, 7.471], [2.831, 7.26, 6.415], [2.016, 2.532, 11.242], [2.176, 10.452, 10.478], [1.318, 0.357, 6.352], [1.547, 7.996, 7.142], [1.575, 3.536, 9.95], [5.574, 5.74, 12.678], [1.215, 5.091, 10.257], [7.268, 7.373, 6.057], [4.265, 6.544, 6.739], [8.751, 1.495, 15.02], [5.257, 3.793, 6.75], [1.049, 0.831, 7.889], [6.173, 7.1, 12.02], [5.643, 7.14, 6.096], [7.098, 10.354, 5.821], [4.291, 1.773, 10.198], [4.094, 8.727, 10.133], [0.276, 7.023, 7.425], [8.354, 10.433, 10.551], [5.578, 8.398, 12.759], [0.25, 2.914, 9.286], [8.124, 0.929, 5.159], [9.024, 7.31, 11.098], [2.202, 4.822, 19.955], [0.585, 2.064, 23.074], [0.586, 7.318, 23.072], [5.838, 3.217, 23.495], [7.116, 4.803, 17.307], [2.984, 2.489, 16.664], [9.339, 8.468, 23.496], [9.336, 9.903, 21.968], [0.709, 0.584, 19.16], [1.79, 0.803, 17.044], [2.33, 8.466, 23.498], [7.585, 7.32, 23.077], [7.585, 0.814, 21.487], [4.085, 0.814, 21.485], [2.336, 4.652, 21.975], [5.836, 8.468, 23.504], [9.336, 6.026, 23.445], [5.988, 2.211, 19.641], [4.451, 1.513, 17.685], [9.838, 0.614, 17.501], [0.697, 7.202, 19.629], [1.861, 9.436, 16.029], [7.786, 6.09, 19.221], [0.405, 8.062, 16.273], [7.589, 3.54, 21.68], [4.086, 6.065, 21.49], [0.589, 6.057, 21.492], [0.64, 8.99, 18.644], [0.587, 3.531, 21.683], [4.085, 7.316, 23.076], [5.833, 0.776, 23.442], [2.334, 9.901, 21.967], [9.19, 7.549, 19.759], [0.586, 8.781, 21.674], [2.338, 6.024, 23.446], [5.837, 4.657, 21.971], [5.937, 4.833, 19.747], [4.017, 1.368, 19.597], [2.1, 2.177, 19.471], [5.835, 9.905, 21.973], [9.339, 4.655, 21.974], [7.903, 1.21, 19.276], [3.446, 9.053, 17.164], [9.22, 4.798, 19.793], [10.489, 1.908, 16.072], [5.372, 7.152, 18.811], [2.334, 3.213, 23.503], [7.332, 2.043, 17.413], [4.086, 3.539, 21.686], [9.794, 2.232, 19.43], [0.52, 5.838, 18.181], [4.055, 5.67, 19.355], [7.421, 10.1, 18.108], [9.334, 0.774, 23.44], [4.086, 8.788, 21.687], [0.585, 0.807, 21.489], [0.662, 0.232, 14.873], [2.939, 8.993, 14.436], [7.584, 6.066, 21.492], [3.897, 4.132, 18.033], [5.809, 3.316, 17.914], [9.336, 3.216, 23.5], [5.834, 6.026, 23.445], [2.767, 7.327, 19.475], [7.586, 2.07, 23.07], [9.139, 8.996, 17.93], [7.585, 8.788, 21.686], [2.334, 0.771, 23.439], [4.085, 2.066, 23.071], [0.592, 3.814, 19.142], [2.616, 10.193, 19.811], [8.587, 9.378, 15.945], [0.868, 5.484, 14.937], [8.015, 2.574, 13.308], [9.407, 3.96, 16.277], [7.33, 0.356, 16.08], [1.904, 7.713, 10.948], [9.962, 0.032, 13.296], [4.142, 8.764, 18.921], [10.235, 6.212, 16.307], [4.532, 9.864, 13.838], [4.546, 3.333, 13.304], [1.096, 3.227, 17.349], [3.852, 1.226, 15.012], [9.876, 3.323, 13.151], [4.892, 3.285, 15.898], [5.362, 10.111, 19.822], [1.693, 2.767, 14.988], [1.145, 4.101, 13.63], [6.244, 1.385, 14.22], [2.107, 5.506, 12.547], [9.306, 10.234, 19.86], [5.93, 9.43, 15.372], [7.007, 7.64, 15.33]]}, "run_times": ["melt and quench of 2 cells with the learned potential PET-MAD, 64 runs (166 atoms): 2,075 to 6,027 s each on 4 vCPUs (AMD EPYC, Intel Xeon).", "r²SCAN relaxation, 120 runs (166 atoms): 161 to 1,134 s each on 16 vCPUs (AMD EPYC, Intel Xeon).", "HSE06 single point, 3 runs (166 atoms): 475 to 554 s each on 16 vCPUs (AMD EPYC)."]}